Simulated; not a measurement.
{"fragment": "Ru(CH3CH)Cp(CO)2", "formula": "RuC9H9O2", "abbreviations": {"Cp": "cyclopentadienyl, C5H5"}, "face": "Ru(10-11)", "about": "Part of a network of reactions for the thermal atomic layer deposition of Ru on itself. The slab was cut from the crystal at rev-vdW-DF2's lattice (a = 2.711, c = 4.276 Å), and is 6.5 Å thick, with its lowest 50% of atoms held. In rev-vdW-DF2 its surface energy is 10% above that of the lowest face that was tried, (0001). In rev-vdW-DF2's tests of this slab with Cl, CO and an adatom, a finer k-mesh than the energies' moved an energy of adsorption by up to 0.02 eV (1.0%), a wider cell (where the site was the same) by 0.008 eV (0.4%), and more held layers by 0.09 eV (4.8%), where the percentages are of those energies' mean size.", "method": "Plane-wave PAW DFT. rev-vdW-DF2 made the structures and vibrations, from starts that learned potentials proposed, and r²SCAN+rVV10, optB88-vdW and RPBE are single points on those structures. optB88-vdW is close kin to rev-vdW-DF2, so their agreement shows little, and RPBE has no dispersion, so it binds large fragments too weakly. A star marks what is adsorbed. Each fragment is alone in its cell on a clean face, where a film that grows is crowded and rough. Energies are electronic, with no zero-point energy unless they say so. The slab is Ru96, with its lowest 48 atoms held, in a cell of 1.59 nm² by 25 Å, with a dipole correction. Its k-mesh is 2×2 shifted for structures and 2×2 shifted for energies, which are extrapolated from a Gaussian smearing of 0.2 eV. Each energy had a search for lower electronic states. rev-vdW-DF2's also tested for a magnet, and the other methods have spin only where it found one. Free molecules and solids were relaxed in rev-vdW-DF2 too, in cells and meshes of their own, and each method has one cutoff for them and the slab. Atoms count as bonded within 1.22 times the sum of their covalent radii plus 0.1 Å, and hollows of different stacking aren't told apart. Wavenumbers are with the slab held still, so by the reduced mass the stretch of a bond to one of its atoms is too low, by up to about half where that atom is much the lighter.", "search": "The learned potential PET-MAD relaxed 112 starts, which were made by docking it at random sites. It then tried 96 changes to the lowest. Another learned potential relaxed 144 more starts. DFT relaxed 6 of the proposed structures. Its state came from none of those searches' starts, but from a second search or a saddle's descent.", "known_errors": ["Against 9 binding energies of H, O and small molecules on Ru, Rh and Ir, derived from measurements, the mean absolute error was 0.33 eV (29% of the mean size) in rev-vdW-DF2, 0.49 (43%) in r²SCAN+rVV10, 0.33 (29%) in optB88-vdW and 0.29 (25%) in RPBE. In rev-vdW-DF2, all of them were too strong. RPBE's error is mostly that of NH₃ and two alkanes, which it binds too weakly or not at all. In rev-vdW-DF2, 7 differences between them of over 0.2 eV (0.61 on average) were 25% off, and 100% had the right sign. So rev-vdW-DF2 missed our pass mark (0.2 eV and 25%, with differences under 50% off and 85% right in sign). Trends between faces are barely tested. No measured case had a halogen, a precursor or a large ligand, or was on Mo or a compound.", "In all 26 whole reactions that were checked against tabulated enthalpies (of metal halides, carbonyls and RuO₄), all four methods put the way from the gaseous precursor to the film too far uphill, by a mean 1.6 to 1.9 eV a molecule (47% to 57% of the mean size). Their spread doesn't show this error, and how it's shared among the steps is unknown.", "A random 75 early fragments were searched again, about three times as hard and from another seed. In rev-vdW-DF2 that found a state over 0.1 eV lower (3% of a mean formation energy) in 6 of them, by at most 0.8 eV. The larger ones among them had had about 50 to 65 starts on PET-MAD, where later ones have 112."], "first_starts_that_became_something_else_on_PET-MAD": {"Ru(CH3CH)Cp(CO)* + CO*": 28, "RuCp(CO)2* + CH3CH*": 9, "Ru(CH3CHCO)Cp(CO)*": 7, "Ru(cyclo[CCHCHCHCH])(CH3CH)(CO)2* + H*": 5, "others": 8}, "formation_energy_eV": {"reaction": "Ru(solid) + 9 CH4(g) + 2 H2O(g) → Ru(CH3CH)Cp(CO)2* + 15.5 H2(g)", "rev-vdW-DF2": 7.18, "r²SCAN+rVV10": 8.01, "optB88-vdW": 7.13, "RPBE": 10.8, "range": "3.67 eV, 44% of their mean size (0.88 eV without RPBE)", "signs": "agree"}, "in_rev-vdW-DF2": {"bonded": "Ru to 4 Ru; C to 1 Ru (×7); O to 1 Ru", "bonds_to_the_slab_Å": {"Ru1–Ru(s)": [2.6, 2.71, 2.73, 2.79], "C2–Ru(s)": [2.16], "C4–Ru(s)": [2.41], "C6–Ru(s)": [2.13], "C8–Ru(s)": [2.31], "C10–Ru(s)": [2.22], "C12–Ru(s)": [2.06], "C18–Ru(s)": [2.03], "O19–Ru(s)": [2.37]}, "own_bonds_Å": {"C2–C4": 1.46, "Ru1–C6": 2.52, "C4–C6": 1.46, "C6–C8": 1.48, "C2–C10": 1.48, "C8–C10": 1.43, "Ru1–C12": 2.19, "C12–C14": 1.51, "Ru1–C18": 2.01, "C18–O19": 1.23, "Ru1–C20": 1.88, "C20–O21": 1.16}, "bader_charge_e": -0.94, "bader_charges_e": {"Ru1": 0.51, "C2": -0.12, "C4": -0.14, "C6": -0.17, "C8": -0.11, "C10": -0.12, "C12": -0.33, "C14": 0.03, "C18": 0.56, "O19": -1.11, "C20": 0.9, "O21": -1.12}, "work_function_eV": {"clean": 5.2, "with_it": 4.8}, "d_band_centre_of_the_bonded_atoms_when_clean_eV": -1.38, "largest_move_of_a_slab_atom_Å": 0.16, "wavenumbers_cm-1": "49 60 83 93 98 108 120 132 147 157 181 191 211 258 285 286 341 379 386 406 436 459 471 497 551 574 586 736 744 752 760 828 862 864 894 917 929 953 961 995 1019 1025 1047 1178 1220 1235 1265 1312 1331 1336 1415 1417 1523 1954 2547 2895 2903 2945 3027 3041 3068 3087 3105", "poses_and_their_eV_above_it_on_the_structures_mesh": [["Ru to 4 Ru; C to 1 Ru (×7); O to 1 Ru", 0.0], ["Ru to 4 Ru; C to 1 Ru (×6); C to 2 Ru; O to 1 Ru", 0.41], ["Ru to 4 Ru; C to 1 Ru (×5); C to 2 Ru; O to 2 Ru", 0.67], ["Ru to 4 Ru; C to 2 Ru (×3); H to 1 Ru; C to 1 Ru (×2); O to 2 Ru", 0.74]], "structure_Å": "Ru1 0.00 0.00 1.78; C2 -4.82 0.06 1.90; H3 -5.71 0.55 2.32; C4 -3.53 0.73 1.94; H5 -3.42 1.78 2.20; C6 -2.48 -0.27 2.16; H7 -1.68 -0.06 2.94; C8 -3.16 -1.58 2.18; H9 -2.68 -2.47 2.58; C10 -4.57 -1.38 2.09; H11 -5.31 -2.05 2.53; C12 0.07 2.16 2.14; H13 1.11 2.49 2.29; C14 -0.80 2.78 3.21; H15 -0.42 2.52 4.21; H16 -1.86 2.49 3.16; H17 -0.76 3.88 3.13; C18 0.18 -2.00 1.67; O19 0.47 -3.09 2.16; C20 1.45 0.05 2.98; O21 2.36 0.09 3.69; Ru(s) -0.16 -1.71 -0.31; Ru(s) 1.56 0.41 -0.25; Ru(s) -0.43 2.13 0.14; Ru(s) -2.20 -0.01 0.07; Ru(s) -4.84 0.39 -0.24; Ru(s) -3.96 -2.14 0.09; Ru(s) 0.67 -4.20 0.07"}, "doubts": ["Some of these results are doubtful; see the notes after them."], "notes_on_the_results": {"doubts": ["It has a ring that lies on the slab, and holds its Ru by only one carbon, so it's well on the way to splitting.", "In DFT 2 of its 6 starts didn't stay whole, and the lowest of those became Ru(CH3CH)Cp(CO)* + CO*, so this minimum may be a high and short-lived one, whose energy is no guide to how strongly the face binds it."]}, "run_times": ["a search for a fragment's poses with the learned potential PET-MAD (117 atoms): 1,061 s on 16 vCPUs (AMD EPYC).", "relaxations with a learned potential, and not DFT (117 atoms): 79 s on one shared H100.", "rev-vdW-DF2 relaxation of a slab, 7 runs (96 to 117 atoms): 107 to 2,131 s each on 16 vCPUs (AMD EPYC, Intel Xeon).", "rev-vdW-DF2 single point on a slab, with a search for lower electronic states, 3 runs (96 to 117 atoms): 45 to 526 s each on 16 vCPUs (AMD EPYC, Intel Xeon).", "r²SCAN+rVV10 single point on a slab, with a search for lower electronic states, 2 runs (96 to 117 atoms): 422 to 610 s each on 16 vCPUs (AMD EPYC, Intel Xeon).", "optB88-vdW single point on a slab, with a search for lower electronic states, 2 runs (96 to 117 atoms): 58 to 104 s each on 16 vCPUs (AMD EPYC).", "RPBE single point on a slab, with a search for lower electronic states, 2 runs (96 to 117 atoms): 39 to 193 s each on 16 vCPUs (AMD EPYC, Intel Xeon).", "rev-vdW-DF2 force constants of an adsorbate by finite differences in the DFT code, 4 runs (117 atoms): 1,489 to 3,278 s each on 16 vCPUs (AMD EPYC, Intel Xeon)."]}